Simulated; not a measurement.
{"formula": "CaHAsO4·H2O", "space_group": "Pbcn", "property": "point defect", "of": {"defect": "N on O's site", "site": ["O", "8d", 0.0448, 0.3677, 0.364]}, "method": {"name": "r²SCAN+rVV10 supercell at one k-point, searched from several starting structures in PBEsol, corrected for its size, and set against HSE06's band edges", "program": "VASP 6.6.1, with our DFT code for the band edges and the permittivity, and pydefect 0.10.1 for the correction", "known_error": "Twenty-four acceptors' levels were 0.26 eV from measured ones on average, and mostly too deep; formation energies were 0.5 eV off for Schottky and Frenkel pairs, nearly all in halides, and a like calculation of neutral oxygen vacancies was 0.8 eV off."}, "notes": ["Only the nearest neighbours are listed, so longer bonds may be left out.", "The remaining notes are on the crystal's structure and ground state.", "The gap in r²SCAN+rVV10 is typically 20 to 30% too narrow, by our tests."], "caution": "Some of these results are doubtful; see the notes after them.", "values": {"stable_charges": null, "transition_levels": null, "formation_energy_with_fermi_level_at_valence_band_top_eV": null, "formation_energy_with_fermi_level_in_mid_gap_eV": null}, "structure": {"cell": {"a": 6.877, "b": 7.885, "c": 15.766}, "sites": [["Ca", "8d", 0.1238, 0.1844, 0.0459], ["H", "8d", 0.0841, 0.1254, 0.6498], ["H", "8d", 0.172, 0.0126, 0.2137], ["H", "8d", 0.1857, 0.236, 0.3118], ["As", "8d", 0.1258, 0.4393, 0.8875], ["O", "8d", 0.0438, 0.303, 0.577], ["O", "8d", 0.0448, 0.3677, 0.364], ["O", "8d", 0.1074, 0.0051, 0.6595], ["O", "8d", 0.2037, 0.0626, 0.465], ["O", "8d", 0.2181, 0.3533, 0.7943]], "relaxed_in": "r²SCAN+rVV10", "starting_structure": "a measured one from the Crystallography Open Database"}, "ground_state": {"method": "r²SCAN+rVV10", "program": "our DFT code", "energy_above_hull_meV_per_atom": 5, "magnetic_order": "none"}, "notes_on_the_results": {"notes": ["Charges from +3 to −1 were calculated, in a supercell of 160 atoms whose images lie 10.5 Å apart. There, at one mean-value k-point, away from Γ, VASP relaxed 18 defect structures with PBEsol, and then, with r²SCAN+rVV10, the best at each charge that the defect held. A relaxation stops, often at its first step in the second functional, once it is predicted to gain under 4 meV more in the first or 8 meV in the second, and that gain is counted. One that runs out of steps may have up to 50 meV left. The size correction (after Kumagai and Oba) uses a static permittivity of 6.5 to 8.1 by axis. Of three sites it is on the one that is lowest at a charge of −1, by 0.76 and 0.99 eV in PBEsol. Its other charges were started only there, and on another site its levels may differ. Of the five sites that O has, only three were calculated.", "The band edges are HSE06's, by our DFT code, 6.3 eV apart. Aligned by the mean electrostatic potential, HSE06's valence-band top lies 0.81 eV below r²SCAN+rVV10's, and its conduction-band bottom 0.51 eV above r²SCAN+rVV10's, whose gap is 4.95 eV with the supercell's settings. Unless it is said below, a deep level stays put while those edges move, so its depth changes by that edge's shift.", "The defect's levels aren't settled, since at a charge of +3 and −1 a run didn't finish or didn't settle.", "The study goes on without counting those runs of the defect, so none of the numbers below is settled. The perfect crystal itself may gain by the distortion that one of the defect's states sets off. As the Fermi level rises through the gap, the defect's charge goes from +3 to +2, then 0, then −1. (+3/+2) lies 1.26 eV above the valence-band top and 5.01 eV below the conduction-band bottom. (+2/0) lies 2.37 eV above the valence-band top and 3.90 eV below the conduction-band bottom. It takes more than one electron at once, but there the charge +1 lies 0.09 eV higher, so near that a negative U isn't shown. (0/−1) lies 2.57 eV above the valence-band top and 3.71 eV below the conduction-band bottom.", "At a charge of −1, it has 1 H at 1.04 Å, 1 As at 1.71 Å and 1 Ca at 2.37 Å, where O had 1 H at 1.64 Å, 1 As at 1.66 Å and 1 Ca at 2.34 Å, and lies 0.3 Å off the site, and one H atom has moved 0.7 Å towards the defect's site. At a charge of 0, with one unpaired electron and 73% of the atoms' spin on one N, it has 1 H at 1.06 Å, 1 As at 1.81 Å and 1 Ca at 2.45 Å, where O had 1 H at 1.64 Å, 1 As at 1.66 Å and 1 Ca at 2.34 Å, and one H atom has moved 0.8 Å towards the defect's site. At a charge of +2, with one unpaired electron and 96% of the atoms' spin on one N and one O, it has 1 O at 1.31 Å and 1 Ca at 2.49 Å, where O had 1 H at 1.64 Å, 1 As at 1.66 Å and 1 Ca at 2.34 Å (of which 1 H is now 2.74 Å away and 1 As is now 1.93 Å away), and lies 0.8 Å off the site, and 2 H atoms have moved 1.2 to 1.3 Å away from the defect's site. At a charge of +3, it has 1 O at 1.20 Å, where O had 1 H at 1.64 Å, 1 As at 1.66 Å and 1 Ca at 2.34 Å (of which 1 Ca is now 2.54 Å away, 1 H is now 2.60 Å away and 1 As is now 2.03 Å away), and lies 0.5 Å off the site, and one O atom has moved 2.0 Å towards the defect's site.", "Formation energy, not settled: 3.29 eV with the Fermi level in mid-gap (−2.15 eV at the valence-band top and 0.15 eV at the conduction-band bottom), under the conditions of growth that favour the defect most, with chemical potentials, counted from the elements at 0 K, of −1.03 eV for N and −1.78 eV for O, in equilibrium with H₂ gas at 1000 K and 1 bar, N₂ gas at 1000 K and 1 bar and solid H₂O from the Materials Project. Where the energy is below zero, the defect would form until it had moved the Fermi level. These energies put the crystal 5 meV per atom above its competing phases of other formulas, which is within the functional's error, so it is taken as level with them, which narrows the chemical potentials' range or fixes them.", "At a charge of 0 the defect can capture an electron from the conduction-band bottom, which frees 3.71 eV. Its luminescence isn't settled, since its levels aren't, so these numbers are only for information. The atoms then move, by 3.2 amu^½ Å in mass-weighted distance, and give 1.44 eV to phonons, so the emission peaks at 2.27 eV. Of that relaxation, 0.37 eV is the correction for the cell's size, mostly for the ions' polarisation beyond it. The motion and its forces are only those within the cell. By the forces that set off that motion, the phonons' mean energy is 100 meV, and so the Huang–Rhys factor is 14. That makes the band 0.89 eV wide at half its height in the cold, and 0.91 eV at 300 K. The two states' parabolas cross 0.89 eV up, which is the classical barrier to capture without light. Any error in HSE06's gap passes into these energies.", "At a charge of +3 and −1 at least one starting structure didn't settle, or rearranged the whole cell, and is left out."]}, "run_times": {"this_property": ["Our DFT code, r²SCAN single point, 2 runs (80 atoms): 17 s (12 k-points) and 28 s (48 k-points) on 16 vCPUs (AMD EPYC).", "Our DFT code, r²SCAN single point with band energies, 3 runs (80 atoms): from 13 s (30 k-points, bands at 4 k-points) to 34 s (12 k-points, bands at 22 k-points) on 16 vCPUs (AMD EPYC), summing to 66 s.", "Our DFT code, HSE06 single point with band energies (80 atoms, 8 k-points, bands at 1 k-point): 3.0 min on 32 vCPUs (AMD EPYC).", "Our DFT code, r²SCAN DFPT Γ-point phonons, permittivity and Born charges with their ground state (80 atoms, 12 k-points, further k-points of its own for the field's response): 3.4 min on 16 vCPUs (AMD EPYC).", "pydefect, finite-size charge corrections, 29 runs: 2 to 5 s each on 4 vCPUs, summing to 86 s.", "Its runs, timed or not, include those on the perfect crystal, and any on an element, but not those behind its hull of competing phases."]}}